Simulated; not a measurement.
{"formula": "BAs", "space_group": "F-43m", "property": "a dopant's or impurity's charge states, levels and formation energy", "of": {"defect": "Se on As's site"}, "series": ["Guests on As's site in BAs (F-43m)", "Se on As's site in different crystals"], "results": {"r²SCAN": {"method": {"name": "r²SCAN supercell at one k-point, searched from several starting structures in PBEsol, corrected for its size, and set against HSE06's band edges, with the energies of the states that are stable or nearly so from a larger supercell of 128 atoms at four k-points", "program": "VASP 6.6.1 for the supercells and the alignment of the band edges, and our DFT code for the host's permittivities, gap in HSE06 and competing phases, with our own scripts for the search, the relaxations and the size correction", "known_error": "As it's run here, 16 levels of single donors were 0.12 eV from measured ones on average, or 39% of their mean depth. It gave no value for 4 more, which may be the harder ones. The tests of the method as it's run here weren't blind: the calculation, and our rules for which values count, were refined after results on those cases had been seen, though nothing was fitted to them. With earlier builds and no larger supercell, a blind test missed our pass mark on 20 donors, whose depths were 0.15 eV from measured ones on average (75% of the mean depth). Formation energies were checked only for 8 interstitial 3d metals in Si, and were 0.43 eV (16%) from measured ones on average, and mostly too low.", "formation_energies": "They are VASP's, all lowered by 0.01 eV, which is our DFT code's difference from it on single points at a charge of +1, each with its own elements. That is because VASP's PAW files here are lighter."}, "values": {"host_band_gap_in_HSE06_eV": 1.83, "stable_charges": [1, 0], "further_charges_may_be_stable": true, "transition_levels": [{"charges": "+1/0", "above_valence_band_eV": null, "below_conduction_band_eV": null}], "formation_energy_with_fermi_level_at_valence_band_top_eV": {"+1": 0.7, "0": null}, "formation_energy_with_fermi_level_in_mid_gap_eV": 1.61, "growth_for_these_energies": {"favours_the_defect": "most", "chemical_potentials_from_elements_at_0_K_eV": {"Se": -0.24, "As": 0.0}, "in_equilibrium_with": ["the phases into which the crystal would decompose, in its place", "elemental As", "solid As₄Se₄ from the Materials Project"]}}, "bader_charges": {"method": "Bader's partition of r²SCAN's density in our DFT code, on VASP's structures and spins, in units of e. They are usually much smaller than formal charges.", "by_the_cell's_charge": {"+1": {"guest": -0.7, "atom_that_it_replaces": -0.21, "nearest_neighbours": [{"element": "B", "count": 4, "mean_charge": 0.31, "in_the_perfect_crystal": 0.21}]}}}, "second_code": {"method": "Our DFT code repeated the stable states in r²SCAN as single points on VASP's structures and spins, with its own PAW files and its own energies of the elements. It then searched each for a lower electronic state, with the spin free and the atoms held. The structures, the band edges, any change in a larger supercell and any hydrogen-like estimate are taken from the first calculation, so those aren't checked.", "formation_energy_from_the_elements_in_mid_gap": {"VASP_eV": 1.39, "dft_eV": 1.38, "difference_as_percent": -0.7}, "search_by_charge": {"+1": "It found no state more than 0.05 eV lower."}}}, "HSE06": {"method": {"name": "HSE06 supercell at one k-point, with the atoms relaxed from where r²SCAN left them after a search in PBEsol, and corrected for its size, with r²SCAN's changes of energy in a larger supercell of 128 atoms at four k-points", "program": "Our DFT code, after the semilocal runs in VASP 6.6.1, with our own scripts for the search, the relaxations and the size correction", "known_error": "As it's run here, 19 levels of single donors were 0.10 eV from measured ones on average, or 32% of their mean depth. It gave no value for 1 more, which may be the harder ones. The tests of the method as it's run here weren't blind: the calculation, and our rules for which values count, were refined after results on those cases had been seen, though nothing was fitted to them. With an earlier build of VASP, no larger supercell and the atoms held, a blind test missed our pass mark on 20 donors, whose depths were 0.13 eV from measured ones on average (59% of the mean depth)."}, "values": {"host_band_gap_eV": 1.83, "stable_charges": [1, 0], "further_charges_may_be_stable": true, "transition_levels": [{"charges": "+1/0", "above_valence_band_eV": 1.8, "below_conduction_band_eV": 0.02, "doubt": "One of its states may have a widely spread carrier, so it is less sure"}]}}, "DD-RSH-CAM": {"method": {"name": "DD-RSH-CAM supercell at one k-point, with the atoms relaxed from where r²SCAN left them after a search in PBEsol, and corrected for its size, with r²SCAN's changes of energy in a larger supercell of 128 atoms at four k-points", "program": "Our DFT code, after the semilocal runs in VASP 6.6.1, with our own scripts for the search, the relaxations and the size correction", "known_error": "As it's run here, 20 levels of single donors were 0.15 eV from measured ones on average, or 50% of their mean depth, and mostly too deep. The tests of the method as it's run here weren't blind: the calculation, and our rules for which values count, were refined after results on those cases had been seen, though nothing was fitted to them. With an earlier build of VASP, no larger supercell and the atoms held, a blind test missed our pass mark on 17 donors, whose depths were 0.19 eV from measured ones on average (79% of the mean depth)."}, "values": {"stable_charges": null, "transition_levels": null}}}, "agreement": "The functionals r²SCAN and HSE06 agree that this defect can turn positive (a donor level), and that it is stable at a charge of +1 and 0. A level counts here however deep it is, and needn't dope the crystal. Further charges may be stable in each. The defect has no settled list of charges in DD-RSH-CAM. No level has a value in two of them. Levels that aren't settled in r²SCAN and DD-RSH-CAM are left out of this comparison, and may differ more. These results aren't independent: the hybrids start from r²SCAN's structures and spins, or from each other's, and try no other charge, and r²SCAN takes HSE06's band edges.", "formation_energy_from_the_elements_in_mid_gap": {"about": "The guest comes from its element at 0 K, and any atom that it replaces returns to its own, so no compound limits their chemical potentials. The Fermi level is in the middle of HSE06's gap, and each method has its own lowest charge there. The elements have r²SCAN's structures and magnetic orders in each method, but for weak moments and moves worth under 0.05 eV, and any change that r²SCAN found in a larger supercell is added in each. Unless it's noted otherwise, the r²SCAN and rev-vdW-DF2 values are VASP's, shifted by our DFT code's difference from it on single points in r²SCAN. The HSE06 value comes from the same code and supercells as its levels, with no dispersion forces. The rev-vdW-DF2 value comes from single points in VASP on r²SCAN's structures and spins, at each charge within 0.5 eV of the lowest in r²SCAN. HSE06's and rev-vdW-DF2's formation energies haven't been checked against measurements.", "r²SCAN": {"program": "VASP, shifted towards our DFT code", "charge": 1, "energy_eV": 1.38}, "HSE06": {"program": "our DFT code", "charge": 1, "energy_eV": 1.38, "by_charge_with_fermi_level_at_valence_band_top_eV": {"+1": 0.46, "0": 2.27}}, "rev-vdW-DF2": {"program": "VASP, shifted towards our DFT code", "charge": 1, "energy_eV": 1.35}, "agreement": {"on_the_sign": "they agree", "spread_eV": 0.03, "spread_as_percent_of_the_mean_size": 2}}, "explaining_quantities": {"about": "These are for the first supercell, and the charges that came out stable, except those whose energy is only an estimate. Each functional relaxes from the last one's structure, and stops once it's predicted to gain under 8 meV more (16 in r²SCAN, after its first step), so distances may be a few hundredths of an Å off its own minimum, or still the last one's. One k-point can split bonds that should be equal, by as much as 6% for a soft centre in a narrow gap, and so a splitting of that size doesn't show a real distortion. A guest's move off its site may be false too. Orbitals are Kohn–Sham ones at the supercell's one k-point, which misses the band edges, and count from that functional's own valence-band top with no correction for the cell's charge, so they aren't transition levels. The nearest atoms needn't all be bonded.", "host_band_edges_on_r²SCAN's_structure_with_the_mean_potentials_aligned": {"r²SCAN": {"valence_band_top_eV": 0.0, "conduction_band_bottom_eV": 1.37}, "HSE06": {"valence_band_top_eV": -0.3, "conduction_band_bottom_eV": 1.52}}, "host_static_permittivity_in_r²SCAN_principal_values": [9.4, 9.4, 9.4], "r²SCAN": {"moments_and_shares": "within VASP's atomic spheres", "nearest_atoms_of_the_replaced_atom_Å": {"B": [2.07, 2.07, 2.08, 2.08]}, "by_charge": {"+1": {"no_atom_moved_in_this_functional": true, "nearest_atoms_Å": {"B": [2.11, 2.11, 2.11, 2.12]}, "guest_off_its_site_Å": 0.01, "largest_move_of_a_host_atom_Å": 0.05, "the_cell's_moment_μB": 0, "highest_filled_orbital": {"eV": -0.4, "percent_on_the_guest": 1}, "lowest_empty_orbital": {"eV": 1.75, "percent_on_the_guest": 11}}}}, "HSE06": {"moments_and_shares": "Hirshfeld's and Voronoi's, in our DFT code", "nearest_atoms_of_the_replaced_atom_Å": {"B": [2.07, 2.07, 2.08, 2.08]}, "by_charge": {"+1": {"no_atom_moved_in_this_functional": true, "nearest_atoms_Å": {"B": [2.11, 2.11, 2.11, 2.12]}, "guest_off_its_site_Å": 0.01, "largest_move_of_a_host_atom_Å": 0.05, "the_cell's_moment_μB": 0, "highest_filled_orbital": {"eV": -0.48, "percent_on_the_guest": 1}, "lowest_empty_orbital": {"eV": 2.25, "percent_on_the_guest": 6}}, "0": {"nearest_atoms_Å": {"B": [2.12, 2.12, 2.14, 2.14]}, "guest_off_its_site_Å": 0.02, "largest_move_of_a_host_atom_Å": 0.09, "the_cell's_moment_μB": 1, "moment_on_the_guest_μB": 0.11, "highest_filled_orbital": {"eV": 1.75, "percent_on_the_guest": 9}, "lowest_empty_orbital": {"eV": 2.33, "percent_on_the_guest": 4}}}}, "DD-RSH-CAM": {"moments_and_shares": "Hirshfeld's and Voronoi's, in our DFT code", "nearest_atoms_of_the_replaced_atom_Å": {"B": [2.07, 2.07, 2.08, 2.08]}, "by_charge": {"+1": {"is_settled": false, "no_atom_moved_in_this_functional": true, "nearest_atoms_Å": {"B": [2.11, 2.11, 2.11, 2.12]}, "guest_off_its_site_Å": 0.01, "largest_move_of_a_host_atom_Å": 0.05, "the_cell's_moment_μB": 0, "highest_filled_orbital": {"eV": -0.46, "percent_on_the_guest": 1}, "lowest_empty_orbital": {"eV": 2.22, "percent_on_the_guest": 6}}, "0": {"is_settled": false, "no_atom_moved_in_this_functional": true, "nearest_atoms_Å": {"B": [2.12, 2.12, 2.13, 2.13]}, "guest_off_its_site_Å": 0.01, "largest_move_of_a_host_atom_Å": 0.08, "the_cell's_moment_μB": 1, "moment_on_the_guest_μB": 0.09, "highest_filled_orbital": {"eV": 1.65, "percent_on_the_guest": 8}, "lowest_empty_orbital": {"eV": 2.29, "percent_on_the_guest": 4}}}}}, "structure": {"host": {"relaxed_in": "r²SCAN", "relaxed_by": "our DFT code", "cell": {"a": 4.784}, "sites": [["B", "4a", 0, 0, 0], ["As", "4c", 0.25, 0.25, 0.25]], "starting_structure": "a measured one from the Crystallography Open Database"}, "defect_in_r²SCAN": {"supercell_vectors_Å": [[-7.177, 0.0, 7.177], [0.0, 7.177, 7.177], [-7.177, 7.177, 0.0]], "the_16_nearest_atoms_from_the_guest_by_charge_Å": {"+1": [["B", -1.21, -1.21, -1.22], ["B", 1.22, 1.22, -1.22], ["B", 1.22, -1.22, 1.22], ["B", -1.22, 1.23, 1.22], ["As", -2.4, -0.01, 2.39], ["As", 2.4, 0.01, 2.39], ["As", -0.01, -2.4, 2.39], ["As", -2.4, -2.4, 0.0], ["As", 0.01, 2.4, 2.39], ["As", 2.4, 2.4, 0.0], ["As", 2.4, -2.4, -0.02], ["As", -2.4, 2.4, -0.02], ["As", 0.02, -2.4, -2.41], ["As", -2.4, 0.02, -2.41], ["As", 2.4, -0.01, -2.41], ["As", -0.01, 2.4, -2.41]]}}}, "notes": {"on all the methods": ["Charges from +1 to −1 were calculated, in a supercell of 54 atoms whose images lie 10.1 Å apart. There, at one mean-value k-point, away from Γ, VASP relaxed 18 defect structures with PBEsol, and then, with r²SCAN, the best at each charge that the defect held. A relaxation stops, often at its first step in the second functional, once it is predicted to gain under 4 meV more in the first or 8 meV in the second (16 after its first step), and that gain is counted. One that runs out of steps may have up to 50 meV left. The size correction (after Kumagai and Oba) uses a static permittivity of 9.4. Of the structures in PBEsol, 8 began from random distortions, at charges of +1 and 0. Where PBEsol left other forms near the best there, the lowest few were relaxed in r²SCAN too. That stage found no clearly lower state that is counted.", "Every value leaves out spin–orbit coupling, which in r²SCAN narrows the host's gap by 0.07 eV (5%).", "The host was relaxed with its symmetry kept. On a coarser k-mesh that both codes took, VASP's gap with the supercell's PAW files differs from our DFT code's in HSE06 by +0.004 eV (+0.2%), and in DD-RSH-CAM by +0.047 eV (+2.6%). The conduction-band bottom is set by our DFT code's gap, so depths below it from VASP's cells would change by as much against VASP's own.", "DD-RSH-CAM's share of exact exchange comes from the electronic permittivity in r²SCAN, and wasn't made self-consistent. Fitted to the screening in the random-phase approximation on r²SCAN's bands, its inverse range is 1.37 Å⁻¹.", "The search can still miss a lower structure. In 91 settled defects of a random sample, twelve further random starting structures at each charge that they held lowered the least energy at some Fermi level by over 0.1 eV in 11, in r²SCAN's first supercell. The median of those falls was 0.4 eV (17% of the gap), and the largest 1.9 eV. Counting unstable charges too, 27 of 424 states fell by over 0.1 eV. This record's values include no such further random structures.", "To scale any error here, 0.1 eV is 5.5% of this crystal's gap in HSE06. The tests and other runs of ours that the methods' notes cite mostly used earlier builds of the programs."], "on r²SCAN": ["Aligned by the mean electrostatic potential, HSE06's valence-band top lies 0.30 eV below r²SCAN's, and its conduction-band bottom 0.15 eV above r²SCAN's, whose gap is 1.37 eV with the supercell's settings. Unless it is said below, a deep level stays put while those edges move, so its depth changes by that edge's shift.", "With r²SCAN, VASP also relaxed the states that are stable or nearly so in a larger supercell, of 128 atoms whose images lie 13.5 Å apart, and corrected them likewise. That changed their energies by −0.01 eV at +1 and −0.04 eV at 0. In that cell they and the perfect crystal were last relaxed with four k-points in place of one, which by itself changed their energies by up to 0.01 eV, except that a state with a trapped or a widely spread carrier kept one, and takes that change from a state without it. The results include those changes, while the structures are the first cell's. Any other charge takes the change of the nearest one that was repeated. Counting from the valence-band top, the first cell alone gave (+1/0) not settled.", "The level (+1/0) isn't settled: at a charge of 0, the search for a trapped electron found, as its lowest, one that has at most a quarter of its orbital on any one atom, and whose depth this method can't give. It isn't known whether the defect can turn negative.", "At a charge of +1, it has 4 B at 2.11 Å, where As had 4 B at 2.07 Å.", "These energies put the crystal 23 meV per atom above its competing phases of other formulas, which is within the functional's error, so it is taken as level with them, which narrows the chemical potentials' range or fixes them.", "At a charge of −1 the extra electrons spread widely from each of the search's usual starting structures that settled in PBEsol, whose conduction band lies too low. So four distorted starting structures were relaxed again at a k-point where that band lies 0.25 eV higher. None gave a settled structure with those electrons localised in the gap. A DX centre isn't ruled out.", "These further numbers aren't settled. By r²SCAN's own states, at +1, 0 and −1, (+1/0) lies 0.06 eV inside the conduction band. A carrier in a wide orbital is counted from its band edge there, and moves with it from r²SCAN to HSE06. The energy of an electron in a wide orbital depends on the cell. At its one k-point, the perfect crystal's lowest empty level lies 0.57 eV above the conduction-band bottom. At a charge of 0 the search for a trapped electron found one that is bound by 0.07 eV, but only 17% of it lies on its leading atom. The distortion that traps the electron costs 0.13 eV, so that its light would peak at 1.63 eV.", "These numbers aren't settled, and are only for information. With the Fermi level at the valence-band top, the formation energy came out at 2.48 eV or less at a charge of 0. A bound isn't a run's energy, but that of the next charge with a weakly bound carrier added.", "With the Fermi level at the valence-band top, the formation energy is 4.99 eV at a charge of −1. By these runs that charge is never stable, and in a larger cell the defect may not keep it.", "The chemical potentials rest on energies at 0 K in r²SCAN, by our DFT code, of the elements, the host and any competing phases, each relaxed within its symmetry and searched for lower magnetic states in small cells. Those phases were picked from lists of known and predicted crystals by earlier calculations and learned potentials' estimates, so one may have been missed. Unmeasured cells that seem to be only the host with a little of the guest weren't counted.", "The potentials depend on a compound that is made of molecules, and is counted as a solid at 0 K. If it's a gas in a real growth, the defect's cost could differ by an eV or more.", "Only the nearest neighbours are listed, so longer bonds may be left out."], "on HSE06": ["Our DFT code then relaxed the perfect cell and three of the defect's structures in HSE06, on the same lattice. The perfect cell's atoms hardly moved. The valence-band top is the perfect cell's highest level, moved by HSE06's step from its k-point to the true top, and the gap of 1.8 eV is HSE06's by our DFT code.", "A carrier is widely spread in the hybrid. Such an electron's level is less sure.", "At each structure's end our DFT code searched for a lower electronic state, with the net spin free. The atoms were held in that search, so it can miss a state that is lower only once they have moved. For the states that count it found none more than 0.03 eV lower.", "With r²SCAN, VASP also relaxed the states that are stable or nearly so in a larger supercell, of 128 atoms whose images lie 13.5 Å apart, and corrected them likewise. That changed their energies by −0.01 eV at +1 and −0.04 eV at 0. In that cell they and the perfect crystal were last relaxed with four k-points in place of one, which by itself changed their energies by up to 0.01 eV, except that a state with a trapped or a widely spread carrier kept one, and takes that change from a state without it. HSE06 wasn't run in that cell, and its energies at those charges are given the same changes. Any other charge takes the change of the nearest one that was repeated.", "As the Fermi level rises through the gap, the defect's charge goes from +1 to 0. (+1/0) lies 1.80 eV above the valence-band top and 0.02 eV below the conduction-band bottom. No negative state was found to be stable in the gap (though the crossing (0/−1) lies only 0.46 eV inside the conduction band).", "Counting from the valence-band top, the study from r²SCAN's energies, in the same gap, has (+1/0) not settled.", "At a charge of +1, it has 4 B at 2.11 Å, where As had 4 B at 2.07 Å. At a charge of 0, with one unpaired electron and 48% of the atoms' spin on one Se, three B and two As, it has 4 B at 2.13 Å, where As had 4 B at 2.07 Å.", "The defect's own relaxation in HSE06 gained 0.00 eV at +1, 0.00 eV at 0 and 0.00 eV at −1. At a charge of 0 a carrier has a wide orbital, which in so small a cell gains up to 0.18 eV too much by exchange with itself, so it may be bound that much less.", "At a charge of −1 the extra electrons spread widely from each of the search's usual starting structures that settled in PBEsol, whose conduction band lies too low. So four distorted starting structures were relaxed again at a k-point where that band lies 0.25 eV higher. None gave a settled structure with those electrons localised in the gap. A DX centre isn't ruled out.", "Only the nearest neighbours are listed, so longer bonds may be left out."], "on DD-RSH-CAM": ["Our DFT code then relaxed the perfect cell and three of the defect's structures in DD-RSH-CAM, on the same lattice. The perfect cell's atoms hardly moved. The valence-band top is the perfect cell's highest level, moved by DD-RSH-CAM's step from its k-point to the true top, and the gap of 1.8 eV is DD-RSH-CAM's by our DFT code. DD-RSH-CAM's share of exact exchange falls from 100% at short range to 11% at long range, which is the inverse of the crystal's electronic permittivity, and is half way between at 0.3 Å.", "At each structure's end our DFT code searched for a lower electronic state, with the net spin free. The atoms were held in that search, so it can miss a state that is lower only once they have moved. For the states that count it found none more than 0.03 eV lower.", "With r²SCAN, VASP also relaxed the states that are stable or nearly so in a larger supercell, of 128 atoms whose images lie 13.5 Å apart, and corrected them likewise. That changed their energies by −0.01 eV at +1 and −0.04 eV at 0. In that cell they and the perfect crystal were last relaxed with four k-points in place of one, which by itself changed their energies by up to 0.01 eV, except that a state with a trapped or a widely spread carrier kept one, and takes that change from a state without it. DD-RSH-CAM wasn't run in that cell, and its energies at those charges are given the same changes. Any other charge takes the change of the nearest one that was repeated.", "Its levels in DD-RSH-CAM aren't settled, since at a charge of 0 a carrier has a wide orbital, which in so small a cell gains up to 0.2 eV too much by exchange with itself.", "Counting from the valence-band top, the study from r²SCAN's energies, in HSE06's gap of 1.8 eV, has (+1/0) not settled.", "These further numbers aren't settled. By DD-RSH-CAM's own states, at +1, 0 and −1, (+1/0) lies 0.07 eV below the conduction-band bottom. The energy of an electron in a wide orbital depends on the cell. At its one k-point, the perfect crystal's lowest empty level lies 0.58 eV above the conduction-band bottom, and the electron gains up to 0.22 eV by exchange with itself."]}, "run_times": ["HSE06 single point, with a search for lower states, in our DFT code (54 atoms): 76 s on 8 vCPUs (AMD EPYC).", "HSE06 relaxation, with a search for lower states, in our DFT code, 4 runs (54 atoms): 43 to 1,131 s each on 8 vCPUs (AMD EPYC, Intel Xeon).", "HSE06 band edges of the host in our DFT code (2 atoms): 4 s on 16 vCPUs (AMD EPYC).", "DD-RSH-CAM single point, with a search for lower states, in our DFT code (54 atoms): 85 s on 8 vCPUs (AMD EPYC).", "DD-RSH-CAM relaxation, with a search for lower states, in our DFT code, 4 runs (54 atoms): 68 to 551 s each on 8 vCPUs (AMD EPYC, Intel Xeon).", "DD-RSH-CAM band edges of the host in our DFT code (2 atoms): 4 s on 16 vCPUs (AMD EPYC).", "HSE06 single point of a reference in our DFT code, 2 runs (2 to 3 atoms): 17 to 28 s each on 8 vCPUs (AMD EPYC).", "r²SCAN single point, with a search for lower states, in our DFT code, 2 runs (54 atoms): 23 to 42 s each on 8 vCPUs (AMD EPYC, Intel Xeon).", "r²SCAN single point of a reference in our DFT code, 2 runs (2 to 3 atoms): 3 to 5 s each on 8 vCPUs (AMD EPYC)."]}